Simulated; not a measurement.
{"formula": "AuCl3", "space_group": "P2_1/c", "property": "spin–orbit splittings at the band edges", "method": {"name": "r²SCAN with spin–orbit coupling", "program": "dft", "known_error": "In our tests on 11 semiconductors with no atom heavier than tellurium, r²SCAN's split-off energies were typically 5% under the measured ones (in Carrier and Wei, arXiv:cond-mat/0403409), while its gaps are usually too narrow, and its spin splittings have had only one test against measurement (Sakano et al., arXiv:1205.3005)."}, "notes": ["The bands, and so the gap, were made self-consistent with spin–orbit coupling, with no atom moved.", "The crystal has an inversion, which with time reversal keeps every level twofold, so no band's spins are split.", "Coordinates of k are in the reciprocal axes of the conventional cell."], "caution": "The crystal's structure or ground state is in some doubt; see the notes after the results.", "structure": {"cell": {"a": 6.447, "b": 10.945, "c": 6.273, "beta": 112.12}, "sites": [["Au", "4e", 0.0301, 0.0881, 0.239], ["Cl", "4e", 0.2112, 0.661, 0.1058], ["Cl", "4e", 0.2645, 0.0042, 0.0661], ["Cl", "4e", 0.3222, 0.1709, 0.53]], "relaxed_in": "r²SCAN+rVV10", "starting_structure": "a measured one from the Crystallography Open Database"}, "values": {"r²SCAN_gap_without_the_coupling_eV": 1.41, "r²SCAN_gap_with_the_coupling_eV": 1.39, "valence_top_at": "zone-boundary point k = (0.5, 0, 0)", "conduction_bottom_at": "near k = (0.41, 0.01, −0.57)", "valence_spin_splitting_meV": 0, "valence_spin_splitting_coefficient_α_eV_Å": 0, "conduction_spin_splitting_meV": 0, "conduction_spin_splitting_coefficient_α_eV_Å": 0}, "ground_state": {"method": "r²SCAN+rVV10", "program": "dft", "energy_above_hull_meV_per_atom": 0, "magnetic_order": "none"}, "notes_on_the_results": {"notes": ["Without the coupling, neither edge is a threefold level that lies clear of the other bands, so no split-off energy is given.", "The remaining notes are on the crystal's structure and ground state.", "In our tests on crystals of molecules, so narrow a gap in r²SCAN+rVV10 was typically 25 to 40% narrower than HSE06's."]}, "run_times": {"this_property": ["r²SCAN single point (16 atoms, 32 k-points): 17 s on 4 vCPUs (AMD EPYC).", "r²SCAN single point (16 atoms, 96 k-points): 8 s on 16 vCPUs (AMD EPYC).", "r²SCAN single point with band energies, 2 runs (16 atoms, 32 k-points): 9 s (bands at 38 k-points) and 12 s (bands at 87 k-points) on 16 vCPUs (AMD EPYC).", "r²SCAN single point with band energies (16 atoms, 32 k-points, bands at 20 k-points): 23 s on 4 vCPUs (AMD EPYC).", "r²SCAN+SOC single point with band energies (16 atoms, 32 k-points, with a search for the band edges over many further k-points): 35 s on 16 vCPUs (AMD EPYC).", "Together these used 20 vCPU-minutes."]}}